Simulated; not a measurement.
{"formula": "TlGdMo2O8", "space_group": "P-3m1", "property": "magnetocrystalline anisotropy and orbital moments", "method": {"name": "r²SCAN with spin–orbit coupling, in the projected form, by second variation, and then self-consistently", "program": "dft", "known_error": "On insulators of Gd and Eu in our tests, the results that passed our checks missed the measured anisotropy by up to 0.4 meV for each such atom. r²SCAN has no unique form for spins that can tilt. On 60 random magnets with small cells, in the DFT code but with older PAW data and coarser k-meshes, the spin–orbit part in its multicollinear form, which we trust less, differed from the projected form's by a median of 21%, and had the other sign for 6."}, "notes": ["These values belong to the calculated collinear order, which may well not be the real one, and another order would have others.", "A half-filled f shell has next to no orbital moment, so its own anisotropy is small. In our tests on gadolinium and on compounds of it and of europium, the results that passed our checks missed the measured anisotropy by up to 0.4 meV for each such atom in insulators, in r²SCAN, and by up to 1.8 in metals, in PBEsol.", "The anisotropy is for 0 K, and includes the dipolar energy. We haven't tested the orbital moments against measurements.", "The remaining notes are on the crystal's structure and ground state.", "In a wide-gap oxide of Ti, V, Nb, Ta, Mo or W, the gap in r²SCAN is typically 0 to 15% below the measured edge of absorption, by our tests.", "r²SCAN can choose the wrong magnetic order, or give one to a crystal that really has none."], "caution": "Some of these results are doubtful; see the notes after them.", "structure": {"cell": {"a": 6.015, "c": 7.584}, "sites": [["Tl", "1a", 0, 0, 0], ["Gd", "1b", 0, 0, 0.5], ["Mo", "2d", "1/3", "2/3", 0.2359], ["O", "2d", "1/3", "2/3", 1.0091], ["O", "6i", 0.1716, 0.8284, 0.3128]], "relaxed_in": "r²SCAN", "starting_structure": "a calculated one from the Open Quantum Materials Database"}, "values": {"anisotropy_constant_MJ_per_m3": -0.08, "anisotropy_energy_meV_per_magnetic_atom": -0.12, "easy_plane_at_right_angles_to": "c", "direction_is_clear_of_the_known_error": false, "spin_magnetisation_T": 0.34, "orbital_moments_μB": {"spins along c": {"Gd": 0.015}, "spins along a": {"Gd": 0.016}}}, "ground_state": {"method": "r²SCAN", "program": "dft", "energy_above_hull_meV_per_atom": 39, "magnetic_order": "ferromagnetic", "kind_of_order_is_decided_in_this_method": false}, "notes_on_the_results": {"notes": ["Spin–orbit coupling is added to the collinear state by second variation, and then self-consistently. In r²SCAN the spin moments within atomic spheres are Gd 6.85 μB. Without spin–orbit coupling, and on a rough k-mesh, the gap is about 4.3 eV. With the coupling, the narrowest in the self-consistent runs is 4.08 eV.", "The spins come out lying in the plane at right angles to c. Along c they cost 0.119 meV per magnetic atom more, so K = −0.080 MJ/m³. K is less than semilocal functionals can miss by for half-filled f shells, so which direction is easier isn't settled.", "In meV per magnetic atom, the energy along a less that along c is made of −0.094 from spin–orbit coupling in second variation, +0.003 from making it self-consistent and −0.029 from the dipolar fields between the atoms (without a sample's shape). Half the change in each element's spin–orbit energy is Tl +0.009, Gd −0.056, Mo −0.035, O −0.002. That splits what two elements cause together equally between them, and would add up to the first part if second order were exact.", "Orbital moments are means over a site's atoms, projected on orthogonalised (Löwdin) atomic orbitals, in second variation, and positive where parallel to the atom's spin.", "The anisotropy field 2|K|/M would be 0.59 T, but no field, magnetic hardness or energy product is given as a value, since K's sign isn't settled.", "The dipolar part is summed over the spin density of the run without spin–orbit coupling. It leaves out each atom's field on itself, taking an atom to be all the points that lie nearest to it. With touching spheres as the atoms, it would be −0.030 meV per magnetic atom, in place of −0.029.", "In its projected form, r²SCAN sees the spin density only along the direction that is being tested, so a tilt of the spins away from that direction has no exchange field.", "The finest k-mesh has 288 points, with a smearing of 0.05 eV. The directions are compared by their free energies at that smearing. The PAW data and the cutoff, of 594 eV, are the defaults of the DFT code.", "The remaining notes are on the crystal's structure and ground state.", "The crystal lies 39 meV per atom above another structure of this formula, one from the Materials Project in space group Pbcn.", "The magnetic order is undecided, since the lowest states are too close to rank with confidence.", "The gap depends on the order: in r²SCAN and on the same k-points, another state, with opposed spins and no net moment, has a gap that is 0.08 eV wider."]}, "run_times": {"this_property": ["r²SCAN single point (12 atoms, 36 k-points, spin-polarised): 17 s on 8 vCPUs (Intel Xeon).", "NumPy and SciPy, dipolar sum over the spin density: 15 s on 8 vCPUs (Intel Xeon).", "r²SCAN single point with force-theorem magnetic anisotropy, continued from the converged state, 2 runs (12 atoms, 36 k-points, spin-polarised): 51 s and 1.9 min (288-point k-mesh for the non-self-consistent bands) on 8 vCPUs (Intel Xeon).", "r²SCAN+SOC single point, 2 runs (12 atoms, 288 k-points, non-collinear): 2.1 to 5.3 min each on 8 vCPUs (Intel Xeon).", "Together these used 86 vCPU-minutes."]}}